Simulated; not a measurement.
{"formula": "Sb2S3", "space_group": "Pnma", "property": "point defect", "of": {"defect": "F on S's site", "site": ["S", "4c", 0.376, 0.25, 0.5607]}, "method": {"name": "r²SCAN+rVV10 supercell at one k-point, searched from several starting structures in PBEsol, corrected for its size, and set against HSE06's band edges, with the energies of the states that are stable or nearly so from a larger supercell of 120 atoms", "program": "VASP 6.6.1, with our DFT code for the band edges and the permittivity, and pydefect 0.10.1 for the correction", "known_error": "Twenty donors' levels were 0.15 eV from measured ones on average, but the seven deeper than 0.1 eV were 0.4 off and the worst 1.4; formation energies were 0.5 eV off for Schottky and Frenkel pairs, nearly all in halides, and a like calculation of neutral oxygen vacancies was 0.8 eV off; those tests had no larger supercell."}, "notes": ["Charges from +1 to −1 were calculated, in a supercell of 60 atoms whose images lie 11.2 Å apart. There, at one mean-value k-point, away from Γ, VASP relaxed 36 defect structures with PBEsol, and then, with r²SCAN+rVV10, the best at each charge that the defect held. A relaxation stops, often at its first step in the second functional, once it is predicted to gain under 4 meV more in the first or 8 meV in the second, and that gain is counted. One that runs out of steps may have up to 50 meV left. The size correction (after Kumagai and Oba) uses a static permittivity of 11 to 124 by axis. Each of three sites of S had its own search through the charges. The numbers here are for the site S3, on which the defect costs least in r²SCAN+rVV10, to within 0.05 eV, at a charge of −1.", "Only the nearest neighbours are listed, so longer bonds may be left out. An element's sites are numbered in the order in which the structure lists them.", "The remaining notes are on the crystal's structure and ground state.", "The gap in r²SCAN+rVV10 is typically 20 to 30% too narrow, by our tests."], "caution": "The crystal's structure or ground state is in some doubt; see the notes after the results.", "structure": {"cell": {"a": 11.472, "b": 3.841, "c": 11.215}, "sites": [["Sb", "4c", 0.029, 0.25, 0.1734], ["Sb", "4c", 0.3525, 0.25, 0.9652], ["S", "4c", 0.0496, 0.25, 0.6224], ["S", "4c", 0.2048, 0.25, 0.3092], ["S", "4c", 0.376, 0.25, 0.5607]], "relaxed_in": "r²SCAN+rVV10", "starting_structure": "a measured one from the Crystallography Open Database"}, "values": {"host_band_gap_eV": 1.82, "stable_charges": [1, -1], "further_charges_may_be_stable": true, "transition_levels": [{"charges": "+1/-1", "above_valence_band_eV": 1.33, "below_conduction_band_eV": 0.49}], "formation_energy_with_fermi_level_at_valence_band_top_eV": {"+1": -0.56, "0": 0.84, "-1": 2.1}, "formation_energy_with_fermi_level_in_mid_gap_eV": 0.35, "growth_for_these_energies": {"favours_the_defect": "most", "chemical_potentials_from_elements_at_0_K_eV": {"F": -3.35, "S": -0.53}, "in_equilibrium_with": ["elemental Sb", "solid SbF₃ from the Materials Project"]}, "capture_of_a_carrier": {"charge_before": -1, "captures": "hole", "zero_phonon_line_eV": 1.26, "relaxation_energy_eV": 0.73, "mean_phonon_energy_meV": 14, "huang_rhys_factor": 53.9, "classical_barrier_to_nonradiative_capture_eV": 0.09, "emission_peak_if_radiative_eV": 0.53, "emission_width_at_300_K_eV": 0.46}}, "ground_state": {"method": "r²SCAN+rVV10", "program": "our DFT code", "energy_above_hull_meV_per_atom": 0, "magnetic_order": "none"}, "notes_on_the_results": {"notes": ["Aligned by the mean electrostatic potential, HSE06's valence-band top lies 0.21 eV below r²SCAN+rVV10's, and its conduction-band bottom 0.17 eV above r²SCAN+rVV10's, whose gap is 1.45 eV with the supercell's settings. These values leave out spin–orbit coupling, which narrows the ground state's gap by 0.05 eV. Unless it is said below, a deep level stays put while those edges move, so its depth changes by that edge's shift.", "With r²SCAN+rVV10, VASP also relaxed the states that are stable or nearly so in a larger supercell, of 120 atoms whose images lie 16.0 Å apart, and corrected them likewise. That changed their energies by −0.03 eV at +1, −0.03 eV at 0 and −0.01 eV at −1. The results include those changes, while the structures, the relaxation that follows a capture and any other state's energy are the first cell's. Counting from the valence-band top, the first cell alone gave (+1/−1) at 1.32 eV.", "The level (+1/−1) takes more than one electron at once, but there the charge 0 lies 0.07 eV higher, so near that a negative U isn't shown.", "At a charge of +1, it has 1 Sb at 2.02 Å, where S had 2 Sb at 2.54 Å (of which 1 Sb is now 2.92 Å away), and lies 0.5 Å off the site. At a charge of −1, it has 1 Sb at 2.01 Å, where S had 2 Sb at 2.54 Å (of which 1 Sb is now 3.59 Å away), and lies 1.1 Å off the site.", "At a charge of −1 the defect can capture a hole from the valence-band top, which frees 1.26 eV. The atoms then move, by 8.6 amu^½ Å in mass-weighted distance, and give 0.73 eV to phonons, so the emission peaks at 0.53 eV. Of that relaxation, 0.12 eV is the correction for the cell's size, mostly for the ions' polarisation beyond it. The motion and its forces are only those within the cell. By the forces that set off that motion, the phonons' mean energy is 14 meV, and so the Huang–Rhys factor is 54. That makes the band 0.23 eV wide at half its height in the cold, and 0.46 eV at 300 K. The two states' parabolas cross 0.09 eV up, which is the classical barrier to capture without light. Any error in HSE06's gap passes into these energies. This capture is at the level (0/−1), 1.26 eV above the valence-band top and 0.57 eV below the conduction-band bottom. That isn't among the levels above, since the state at a charge of 0 misses being stable by 0.07 eV where it comes nearest. In that state, with one unpaired electron and 57% of the atoms' spin on one Sb, it has 1 Sb at 2.01 Å, where S had 2 Sb at 2.54 Å (of which 1 Sb is now 3.34 Å away), and lies 0.9 Å off the site. Stiff modes rule the phonons' mean energy, so the Huang–Rhys factor is a lower bound. In our tests in GaN, this method's emission peaks were 0.15 to 0.9 eV too low.", "The levels on the other sites are only for information, and are from r²SCAN+rVV10's energies in the first supercell, counted from HSE06's valence-band top. On S2 it costs 0.02 eV less in mid-gap, and has (+1/−1) at 1.44 eV. On S1 it costs 0.03 eV less in mid-gap, and has (+1/−1) at 1.37 eV.", "F₂ is taken as no richer than at 1000 K and 1 bar, and all else is at 0 K. With the Fermi level less than 0.56 eV above the valence-band top its energy is below zero, so it would form until it had pushed the Fermi level back.", "The remaining notes are on the crystal's structure and ground state.", "Only estimates put some other structures of this formula higher, so one may still be lower. They rest partly on a stored DFT result in ABINIT's r²SCAN, shifted by a fit to the scale of our DFT code's r²SCAN+rVV10, and partly on a structure that a learned potential relaxed, and DFT didn't."]}, "run_times": {"this_property": ["Our DFT code, r²SCAN single point, 2 runs (20 atoms): 10 s (20 k-points) and 14 s (90 k-points) on 4 vCPUs.", "Our DFT code, r²SCAN single point with band energies, 6 runs (20 atoms): from 13 s (48 k-points, bands at 4 k-points) to 35 s (20 k-points, bands at 16 k-points) on 4 vCPUs, summing to 2.1 min.", "Our DFT code, HSE06 single point with band energies (20 atoms, 32 k-points, bands at 2 k-points): 1.9 min on 32 vCPUs (AMD EPYC).", "Our DFT code, r²SCAN DFPT Γ-point phonons, permittivity and Born charges with their ground state (20 atoms, 32 k-points, further k-points of its own for the field's response): 2.3 min on 16 vCPUs (AMD EPYC).", "Our DFT code, r²SCAN DFPT Γ-point phonons with their ground state (20 atoms, 126 k-points): 2.0 min on 16 vCPUs (AMD EPYC).", "pydefect, finite-size charge corrections, 41 runs: 2 to 5 s each on 4 vCPUs, summing to 2.2 min.", "Its runs, timed or not, include those on the perfect crystal, and any on an element, but not those behind its hull of competing phases."]}}